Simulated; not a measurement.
{"formula": "Zr3CoGa", "space_group": "C2/m", "property": "altermagnetism and spin splitting", "method": {"name": "r²SCAN", "program": "dft", "known_error": "Its classing of a given order agreed with a second analysis for all 137 antiferromagnets in our tests, so it is as sure as the calculated order and structure."}, "notes": ["The remaining notes are on the crystal's structure and ground state.", "r²SCAN puts the magnetic metals Cr, Fe and Co too low in energy beside many of their compounds, so one that has been made can seem unstable, most of all where that element is among its competing phases.", "r²SCAN can give a metal moments that are too large, or that the real one lacks, and can choose the wrong order."], "caution": "The crystal's structure or ground state is in some doubt; see the notes after the results.", "values": {"is_altermagnet": false, "largest_spin_moment_within_a_sphere_μB": 0.63}, "structure": {"cell": {"a": 9.368, "b": 5.935, "c": 7.593, "beta": 114.09}, "sites": [["Zr", "4i", 0.0122, 0, 0.2225], ["Zr", "4i", 0.293, 0, 0.6663], ["Zr", "4i", 0.3054, 0, 0.1317], ["Co", "4g", 0, 0.3098, 0], ["Ga", "4h", 0, 0.2892, 0.5]], "relaxed_in": "r²SCAN", "starting_structure": "a calculated one from the Alexandria database"}, "ground_state": {"method": "r²SCAN", "program": "dft", "energy_above_hull_meV_per_atom": 147, "magnetic_order": "antiferromagnetic", "kind_of_order_is_decided_in_this_method": false}, "notes_on_the_results": {"notes": ["In the calculated order, spins are parallel out to 3.68 Å, and opposed in all of the Co–Co pairs at 4.74 Å and in all at 5.54 Å. The real crystal's pattern can be another.", "It isn't an altermagnet, since a translation takes one spin's atoms to the other's, which makes the two spins' bands the same at every k-point. None of the orders that were searched is one.", "The remaining notes are on the crystal's structure and ground state.", "The magnetic order is undecided, since the lowest states are too close to rank with confidence."]}}